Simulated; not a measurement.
{"title": "Selective deposition: binding and first reactions of SiH₃Cl [chlorosilane] on amorphous HfO₂ with 6.7 OH per nm²", "notation": "A star marks what is bound to the surface.", "series": [{"series": "Selective deposition: SiH₃Cl [chlorosilane] on each surface", "what_changes": "the surface"}, {"series": "Selective deposition: each precursor on amorphous HfO₂ with 6.7 OH per nm²", "what_changes": "the precursor"}], "method": {"slab": "The slab was cut from a glass that the learned potential PET-MAD-S 1.6 quenched from the melt, and that r²SCAN+rVV10 relaxed to zero stress. Its lower part is held, and carries three split water molecules. That potential placed the water, and annealed the slab, and r²SCAN+rVV10 then chose among several forms. For this record DFT relaxed all but the 49 held atoms of the slab's 105 (Hf₂₈H₁₄O₆₃), in a periodic cell of 11.05 by 10.82 Å at 92° (1.19 nm²) that is 30 Å high.", "dft": "Plane-wave PAW DFT, with a cutoff of 540 eV (around which the plane waves fade out), the Γ point alone, Gaussian smearing of 0.01 eV and a dipole correction. Each gas is one molecule in a box, at the same cutoff. Structures were converged on r²SCAN+rVV10's own forces, to 0.03 eV/Å unless a doubt says otherwise, by our optimiser, in which a learned potential only chooses the next point. Each energy is then a single point with a search for lower electronic states, magnetic ones included. The values in HSE06-D3(BJ), optB88-vdW, rev-vdW-DF2 and ωB97M-V are such single points on r²SCAN+rVV10's structures, and not those methods' own minima or saddles.", "search_for_poses": "Poses of the whole molecule were proposed by the learned potential PET-MAD-S 1.6.0 and another learned potential, from 208 starts and by brief heating. DFT relaxed 7 of the lowest. The bound state is the lowest that stayed whole, of those and of the reactions' own starts, and a lower one may exist.", "search_for_reactions": "The sorts of reaction were chosen by rule, from the molecule's groups and the face's sites. Each was searched with the potential PET-MAD (PET-MAD-S 1.6, learned from r²SCAN without spin), with D3(BJ) added, from many docked starts at a few sites of each kind and from the lowest poses, by climbing from half-made bonds and by driving them. A second search with a learned potential proposed further paths. DFT followed the likeliest paths of the likeliest sorts, going by their tops and by how firmly their products are held. A product is its own path's, and a lower one may lie at another site. A saddle has a negative curvature in DFT, and was followed down on both sides. No barrier was searched for between the gas, the bound state and a path's own start, unless its outcome or doubts say so. A lower path, or another reaction altogether, may exist.", "warnings": "The optimiser's points go through the program's interface for dynamics, which can warn of a trajectory's energy whenever the search jumps to an unrelated structure. A real change of electronic state at a given structure shows against its single point, and is then listed as a doubt.", "states": "All of these are r²SCAN+rVV10's, unless a key names another method. An atom's number is its place in the cell, and a bonded neighbour is any atom within about 1.3 times the sum of the covalent radii, which at a saddle can be a mere contact. Energies count from the surface before the step, with any arriving gas far away. An imaginary wavenumber is from DFT's curvature along a direction that the optimiser's model gave, so its size is a lower limit. A slab's gap and edges are those of the whole thin slab at its k-points, surface states and underside included, so they aren't the material's own. Where a molecule has no bound empty level, its LUMO is a state of its box. The dipole is the whole cell's, and is positive where its positive end is on top. Lists of vibrations hold the other atoms still, and so can give a smaller imaginary one. Positions are those of the molecule and the atoms that hold it, with the vacuum along +z."}, "known_errors": ["This method's transition states missed our check against measurements: r²SCAN+rVV10 put 18 of 19, mostly of small molecules on silicon and metals, lower against the gas than experiments do, and was off by 0.38 eV on average (76% of their mean size, or 3.7 decades in a rate at 250 °C), and rev-vdW-DF2 by 0.30 eV (59%). A second check judged r²SCAN+rVV10's mean errors by pass marks that we fixed beforehand. Its measurements are mostly of small molecules, and its desorptions mostly of weakly bound ones, near 200 K. The 55 free-energy barriers to desorption from metals were 22% off, mostly too high, which passes, but is no better than guessing one value for all (rev-vdW-DF2 was 30% off, mostly too low, and misses). Without Au and Ag r²SCAN+rVV10's error is 32%, which would miss. The 31 on bare oxides and graphite were 18% off, which passes (rev-vdW-DF2 was 29% off, and misses). The 20 prefactors of desorption were 1.5 decades off, mostly too high, which only just passes, but is no better than guessing one value for all. The 16 free-energy barriers to a first reaction on metals were 26% off, mostly too low, which misses (rev-vdW-DF2 was 26% off, mostly too low, and misses). The 14 free-energy barriers to a layer's decomposition on metals were 51% off, mostly too high, which misses, and is no better than guessing one value for all (rev-vdW-DF2 was 50% off, and misses). The worst was four times too high, in a perfect layer that left its fragments no free site, and 3 more layers gave no value. The 10 chances that a precursor reacts at a collision were 4.2 decades off, too high in 8, which misses, and is no better than guessing one value for all (rev-vdW-DF2 was 4.0 decades off, too high in 8, and misses). About half of those references are our estimates from the dose that saturates a face, whereas the calculation is for its best site. The 12 chances that H₂ or CH₄ reacts at a collision with a metal were 1.6 decades off, too high in 12, which passes (rev-vdW-DF2 was 1.0 decades off, too high in 10, and passes). The 43 full layers' densities were 27% off, which misses. On metals the outcome was right for 42 of 43 molecules that react on heating, and 18 of 27 that leave whole, which misses. Another 5 of its slowest cases hadn't ended. No rate was checked for a precursor of Mo, Ru or Hf, on a native oxide, or for any precursor on a layer.", "In r²SCAN+rVV10, 39 bound states moved by 0.02 eV on average (1% of the binding), and by 0.2 eV at most. The tops of 34 fastest reactions moved by 0.11 eV (11% of the barrier): four were lower by 0.1 to 0.5 eV, and three were higher, the worst by 0.8 and 1.2 eV. Once a slower reaction's top fell by 0.5 eV, which made it the fastest. Both searches share their potentials and their rules for sites, so they can miss the same path.", "Outside the rates, energies are electronic ones, extrapolated to no smearing, with no zero-point, thermal or entropy terms and no spin–orbit coupling. They hold for this slab and coverage, and the slab's size wasn't varied for this case.", "The face is one ideal slab, without steps, defects or impurities other than any that its description names, and it carries one such molecule in each cell.", "These are calculated steps on ideal slabs, and no forecast of whether or where a film grows, even where the methods agree. A rule that we built on such steps called 22 of 50 published cases of selective deposition rightly (44%), where always saying “no selectivity” gets 25."], "doubts": ["This is one patch of 1.2 nm² of one glass, whose sites differ from each other and from other patches'."], "binding": {"value": {"quantity": "adsorption energy, which is negative where it binds. With its sign turned it's the barrier to desorption, if none lies in the way of adsorption", "eV": {"r²SCAN+rVV10": -0.68, "HSE06-D3(BJ)": -0.82, "optB88-vdW": -0.57, "rev-vdW-DF2": -0.51, "ωB97M-V": -0.62}, "agreement": "The slab's 5 methods with dispersion agree on the sign, and span 0.31 eV, or 46% of r²SCAN+rVV10's value."}, "relaxed_poses_above_the_lowest_in_r²SCAN+rVV10_eV": "0.00 (it reacted), 0.01 (it reacted), 0.90, 0.96, 0.96, 1.00, 1.02. These are the relaxations' own energies, before any search for a lower magnetic state.", "held_by": "1 bond between its Si and the face's O and 1 hydrogen bond between its Cl and the face's H", "shortest_distances_Å": {"its Si to the face's O": 1.83, "its Cl to the face's H": 1.96}, "its_most_stretched_bond": "Si–Cl, by 15%", "states": {"the surface alone": {"bonded_neighbours_Å": {"O100": "H101 0.97, Hf71 2.00", "H105": "O77 0.98"}, "bader_charges_e": {"O100": -1.28, "H105": 0.63}, "gap_eV": {"r²SCAN+rVV10": 4.29, "HSE06-D3(BJ)": 5.31}, "band_edges_from_the_vacuum_eV": {"r²SCAN+rVV10": {"highest_filled": -5.69, "lowest_empty": -1.4}, "HSE06-D3(BJ)": {"highest_filled": -6.39, "lowest_empty": -1.07}}, "dipole_e_Å": 0.45}, "the free molecule": {"bonded_neighbours_Å": {"Si106": "H107 1.48, H109 1.48, H108 1.48, Cl110 2.05", "Cl110": "Si106 2.05"}, "bader_charges_e": {"Si106": 2.84, "Cl110": -0.79}, "homo_lumo_gap_eV": {"r²SCAN+rVV10": 7.31, "HSE06-D3(BJ)": 7.87}}, "the bound molecule": {"bonded_neighbours_Å": {"O100": "H101 1.00, Si106 1.83, Hf71 2.10", "H105": "O77 1.00", "Si106": "H109 1.47, H108 1.48, H107 1.48, O100 1.83, Cl110 2.37", "Cl110": "Si106 2.37"}, "bader_charges_e": {"O100": -1.44, "H105": 0.62, "Si106": 2.89, "Cl110": -0.77, "sum over the atoms from the gas": 0.03}, "gap_eV": {"r²SCAN+rVV10": 4.32, "HSE06-D3(BJ)": 5.43}, "dipole_e_Å": -0.16}}, "vibrations": {"method": "r²SCAN+rVV10, harmonic, with imaginary wavenumbers written as negative", "moving_atoms": "H5ClOSi", "zero_point_energy_less_the_reactants_eV": 0.06, "wavenumbers_per_cm": [3022, 2939, 2252, 2209, 2175, 1322, 1035, 1002, 984, 918, 871, 861, 834, 744, 557, 449, 285, 274, 198, 190, 137, 127, 81, 29]}, "positions_Å": "Hf71 7.50 6.62 15.36; O77 6.30 11.08 16.81; O100 7.12 6.98 17.39; H101 6.43 6.36 17.77; H105 6.50 10.91 17.78; Si106 7.14 8.47 18.46; H107 5.68 8.64 18.29; H108 8.14 9.10 17.58; H109 7.60 7.77 19.68; Cl110 7.07 10.54 19.61"}, "reactions": [{"sort": "exchange of its Cl with the face's O–H", "equation": "O–H* + SiH₃Cl → O–SiH₃* + HCl", "outcome": "All the structures that it had calculated, on any proposed path, were then linked to their near neighbours. The top that is given is the highest structure on the lowest such chain from the whole molecule to a product of this sort, perhaps at another site. That product lies at about -0.5 eV in r²SCAN+rVV10, but the products that are given are the first search's. Any doubts or notes on a saddle or a path are the first search's. The product has a lower form, which a learned potential found and DFT relaxed, and the way to it wasn't calculated.", "doubts": ["Its top is the highest structure on the lowest way through all that DFT's search calculated, and may be no true saddle.", "Some of these results are doubtful; see the notes after them."], "values": [{"quantity": "barrier, from the bound molecule to the approximate top", "eV": {"r²SCAN+rVV10": 0.33, "HSE06-D3(BJ)": 0.37, "optB88-vdW": 0.25, "rev-vdW-DF2": 0.28, "ωB97M-V": 0.27}, "agreement": "The slab's 5 methods with dispersion span 0.12 eV, or 36% of r²SCAN+rVV10's value."}, {"quantity": "energy of the approximate top, from the reactants apart", "eV": {"r²SCAN+rVV10": -0.35, "HSE06-D3(BJ)": -0.44, "optB88-vdW": -0.32, "rev-vdW-DF2": -0.23, "ωB97M-V": -0.35}, "agreement": "The slab's 5 methods with dispersion agree on the sign, and span 0.21 eV, or 60% of r²SCAN+rVV10's value."}, {"quantity": "reaction energy with all the products on the surface, from the reactants apart", "eV": {"r²SCAN+rVV10": -0.52, "HSE06-D3(BJ)": -0.53, "optB88-vdW": -0.49, "ωB97M-V": -0.42}}, {"quantity": "reaction energy with the by-product in the gas, from the reactants apart", "eV": {"r²SCAN+rVV10": -0.13, "HSE06-D3(BJ)": -0.16, "optB88-vdW": -0.14, "rev-vdW-DF2": -0.08, "ωB97M-V": -0.16}, "agreement": "The slab's 5 methods with dispersion agree on the sign, and span 0.08 eV, or 62% of r²SCAN+rVV10's value."}, {"quantity": "the same, with the product in its settled form", "eV": {"r²SCAN+rVV10": -0.3, "HSE06-D3(BJ)": -0.34, "optB88-vdW": -0.33, "rev-vdW-DF2": -0.27, "ωB97M-V": -0.33}, "agreement": "The slab's 5 methods with dispersion agree on the sign, and span 0.07 eV, or 23% of r²SCAN+rVV10's value."}, {"quantity": "desorption energy of the by-product, which includes the surface's relaxation afterwards, with no barrier searched for", "eV": {"r²SCAN+rVV10": 0.39, "HSE06-D3(BJ)": 0.37, "optB88-vdW": 0.36, "rev-vdW-DF2": 0.33, "ωB97M-V": 0.26}, "agreement": "The slab's 5 methods with dispersion agree on the sign, and span 0.13 eV, or 33% of r²SCAN+rVV10's value."}], "states": [{"state": "the approximate top", "lengths_Å": {"H101–Cl110": 2.89, "Si106–O100": 2.45, "O100–H101": 0.97, "Si106–Cl110": 2.1}, "bonded_neighbours_Å": {"O100": "H101 0.97, Hf71 2.01", "H101": "O100 0.97", "Si106": "H108 1.47, H109 1.48, H107 1.49, Cl110 2.10", "Cl110": "Si106 2.10"}, "bader_charges_e": {"O100": -1.29, "Si106": 2.85, "Cl110": -0.8}, "gap_eV": {"r²SCAN+rVV10": 4.33, "HSE06-D3(BJ)": 5.41}, "dipole_e_Å": 0.23}, {"state": "the path's end", "is": "a minimum", "energy_eV": -0.52, "lengths_Å": {"H104–Cl110": 1.37, "Si106–O103": 1.64, "O103–H104": 1.52, "Si106–Cl110": 3.96}, "bonded_neighbours_Å": {"O103": "Si106 1.64, Hf55 2.06", "H104": "Cl110 1.37", "Si106": "H109 1.48, H107 1.49, H108 1.49, O103 1.64", "Cl110": "H104 1.37"}, "bader_charges_e": {"O103": -1.51, "H104": 0.44, "Si106": 2.95, "Cl110": -0.52}, "gap_eV": {"r²SCAN+rVV10": 4.35, "HSE06-D3(BJ)": 5.39}, "dipole_e_Å": 0.0, "other_bonds_since_the_reactants": "Hf24–O51 formed, and O51–Hf55 parted"}, {"state": "the surface after the step", "is": "a minimum", "lengths_Å": {"Si106–O103": 1.62}, "bonded_neighbours_Å": {"O103": "Si106 1.62, Hf55 2.00", "Si106": "H108 1.48, H107 1.49, H109 1.50, O103 1.62"}, "bader_charges_e": {"O103": -1.53, "Si106": 2.96}, "gap_eV": {"r²SCAN+rVV10": 4.29, "HSE06-D3(BJ)": 5.35}, "band_edges_from_the_vacuum_eV": {"r²SCAN+rVV10": {"highest_filled": -6.02, "lowest_empty": -1.73}, "HSE06-D3(BJ)": {"highest_filled": -6.71, "lowest_empty": -1.37}}, "dipole_e_Å": 0.23}, {"state": "the settled product", "bonded_neighbours_Å": {"O103": "Si106 1.61, Hf55 2.04", "Si106": "H107 1.49, H109 1.49, H108 1.50, O103 1.61"}, "bader_charges_e": {"O103": -1.55, "Si106": 2.96}, "gap_eV": {"r²SCAN+rVV10": 4.29, "HSE06-D3(BJ)": 5.37}, "dipole_e_Å": 0.26}], "vibrations_at_its_top": {"method": "r²SCAN+rVV10, harmonic, with imaginary wavenumbers written as negative", "moving_atoms": "H5ClOSi", "zero_point_energy_less_the_reactants_eV": 0.03, "wavenumbers_per_cm": [3587, 3566, 2271, 2233, 2166, 1037, 981, 973, 895, 817, 677, 665, 634, 536, 514, 479, 403, 256, 154, 100, 70, 54, 27, -31]}, "positions_Å": {"the approximate top": "Hf71 7.48 6.65 15.38; O100 6.98 7.29 17.21; H101 6.36 6.71 17.69; O103 5.05 5.46 18.50; H104 4.86 6.13 19.15; Si106 8.16 8.53 18.95; H107 8.87 9.33 20.00; H108 8.55 7.13 19.19; H109 8.57 9.16 17.68; Cl110 6.18 8.96 19.49", "the surface after the step": "Hf71 7.45 6.67 15.39; O100 6.86 7.49 17.12; H101 7.49 7.90 17.72; O103 4.91 5.28 18.60; Si106 5.24 6.45 19.67; H107 4.69 6.08 21.00; H108 6.70 6.69 19.85; H109 4.60 7.75 19.28"}, "notes_on_the_results": {"doubts": ["By the path's start, Hf24–O51 formed too. The energies include that."]}}, {"sort": "scission of its Si–Cl bond", "equation": "SiH₃Cl → SiH₃* + Cl*", "reacting_bonds": {"where_the_path's_search_began": "with the molecule's Si brought to an OH bonded to one Hf, and its Cl to a Hf atom bonded to six O", "bonds_to_form": ["Si106–O100", "Cl110–Hf73"], "bonds_to_break": ["Si106–Cl110"]}, "outcome": "One saddle was found on the path.", "doubts": ["Some of these results are doubtful; see the notes after them."], "values": [{"quantity": "barrier, from the bound molecule to the highest later saddle", "eV": {"r²SCAN+rVV10": 0.08, "HSE06-D3(BJ)": 0.11, "optB88-vdW": 0.04, "rev-vdW-DF2": 0.04, "ωB97M-V": 0.11}, "agreement": "The slab's 5 methods with dispersion span 0.07 eV, about a value near zero."}, {"quantity": "energy of the highest later saddle, from the reactants apart", "eV": {"HSE06-D3(BJ)": -0.71, "optB88-vdW": -0.54, "rev-vdW-DF2": -0.47, "ωB97M-V": -0.51}}, {"quantity": "energy of an earlier saddle, which the molecule crosses as it binds, from the reactants apart", "eV": {"r²SCAN+rVV10": -0.34, "HSE06-D3(BJ)": -0.46, "optB88-vdW": -0.37, "rev-vdW-DF2": -0.26, "ωB97M-V": -0.37}, "agreement": "The slab's 5 methods with dispersion agree on the sign, and span 0.20 eV, or 59% of r²SCAN+rVV10's value."}, {"quantity": "reaction energy with all the products on the surface, from the reactants apart", "eV": {"r²SCAN+rVV10": -1.53, "HSE06-D3(BJ)": -1.63, "optB88-vdW": -1.38, "rev-vdW-DF2": -1.25, "ωB97M-V": -1.53}, "agreement": "The slab's 5 methods with dispersion agree on the sign, and span 0.38 eV, or 25% of r²SCAN+rVV10's value."}], "states": [{"state": "the saddle", "is": "a saddle", "lengths_Å": {"Si106–O100": 1.73, "Cl110–Hf73": 4.45, "Si106–Cl110": 3.01}, "angles_deg": {"Cl110–Si106–O100": 166, "Si106–Cl110–Hf73": 64}, "imaginary_wavenumber_per_cm": 57, "bonded_neighbours_Å": {"Hf73": "O59 1.96, O77 2.04, O63 2.05, O76 2.08, O66 2.26, O67 2.31", "O100": "H101 1.04, Si106 1.73, Hf71 2.16", "Si106": "H107 1.47, H108 1.47, H109 1.47, O100 1.73", "Cl110": "none"}, "bader_charges_e": {"Hf73": 2.68, "O100": -1.48, "Si106": 2.91, "Cl110": -0.75, "sum over the atoms from the gas": 0.08}, "gap_eV": {"r²SCAN+rVV10": 4.02, "HSE06-D3(BJ)": 5.03}, "dipole_e_Å": -0.3}, {"state": "the path's end", "is": "a minimum", "energy_eV": -1.53, "lengths_Å": {"Si106–O100": 1.63, "Cl110–Hf73": 2.58, "Si106–Cl110": 4.35}, "bonded_neighbours_Å": {"Hf73": "O59 2.04, O76 2.06, O63 2.06, O77 2.15, O66 2.23, O67 2.41, Cl110 2.58", "O100": "Si106 1.63, Hf71 2.08", "Si106": "H108 1.49, H109 1.49, H107 1.49, O100 1.63", "Cl110": "Hf73 2.58"}, "bader_charges_e": {"Hf73": 2.7, "O100": -1.54, "Si106": 2.95, "Cl110": -0.77, "sum over the atoms from the gas": 0.06}, "gap_eV": {"r²SCAN+rVV10": 4.29, "HSE06-D3(BJ)": 5.29}, "dipole_e_Å": 0.44, "other_bonds_since_the_reactants": "H101–O103 formed, and O100–H101 parted"}], "notes_on_the_results": {"doubts": ["Its path starts from a form in which the molecule has made a five-fold adduct. The one way there that DFT traced has a saddle above the rest of its path, at about -0.34 eV in r²SCAN+rVV10. The bound molecule lies behind that too, so it counts in the rate from the gas, but not in the barrier from there. Another way might be lower.", "By the path's end, O100–H101 parted too. The energies include that."]}}, {"sort": "a reaction in which its Si–Cl bond parts", "equation": "SiH₃Cl → SiH₃* + Cl*", "reacting_bonds": {"where_the_path's_search_began": "as in a pose that reacted while it was relaxed", "bonds_to_form": ["Si106–O103"], "bonds_to_break": ["Si106–Cl110"], "pairs_that_the_search_drew_together": ["Cl110–Hf55"], "bonds_free_to_break_or_stay": ["O103–H104"]}, "outcome": "One saddle was found on the path. DFT relaxed another start to a lower form of the product than the path's end, and that gives the reaction energy. No way to it was joined.", "values": [{"quantity": "barrier, from the bound molecule to the highest saddle", "eV": {"r²SCAN+rVV10": 0.58, "HSE06-D3(BJ)": 0.65, "optB88-vdW": 0.54, "rev-vdW-DF2": 0.52, "ωB97M-V": 0.58}, "agreement": "The slab's 5 methods with dispersion span 0.13 eV, or 22% of r²SCAN+rVV10's value."}, {"quantity": "energy of the highest saddle, from the reactants apart", "eV": {"r²SCAN+rVV10": -0.1, "HSE06-D3(BJ)": -0.16, "optB88-vdW": -0.03, "rev-vdW-DF2": 0.0, "ωB97M-V": -0.04}, "agreement": "The slab's 5 methods with dispersion span 0.16 eV, about a value near zero."}, {"quantity": "reaction energy with all the products on the surface, from the reactants apart", "eV": {"r²SCAN+rVV10": -1.57, "HSE06-D3(BJ)": -1.54, "optB88-vdW": -1.49, "rev-vdW-DF2": -1.39, "ωB97M-V": -1.55}, "agreement": "The slab's 5 methods with dispersion agree on the sign, and span 0.18 eV, or 11% of r²SCAN+rVV10's value."}], "states": [{"state": "the saddle", "is": "a saddle", "energy_eV": -0.1, "lengths_Å": {"Si106–O103": 1.89, "Si106–Cl110": 2.27, "Cl110–Hf55": 4.21, "O103–H104": 0.97}, "angles_deg": {"Cl110–Si106–O103": 82, "H104–O103–Si106": 105}, "imaginary_wavenumber_per_cm": 230, "bonded_neighbours_Å": {"Hf55": "O70 2.05, O81 2.06, O97 2.16, O94 2.17, O103 2.18, O72 2.19, O51 2.28", "O103": "H104 0.97, Si106 1.89, Hf55 2.18", "H104": "O103 0.97", "Si106": "H109 1.48, H108 1.49, H107 1.52, O103 1.89, Cl110 2.27", "Cl110": "Si106 2.27"}, "bader_charges_e": {"Hf55": 2.74, "O103": -1.38, "H104": 0.59, "Si106": 2.9, "Cl110": -0.77, "sum over the atoms from the gas": 0.03}, "gap_eV": {"r²SCAN+rVV10": 4.3, "HSE06-D3(BJ)": 5.28}, "dipole_e_Å": -0.42}, {"state": "the products together on the surface", "bonded_neighbours_Å": {"Hf55": "O81 2.01, O70 2.13, O72 2.15, O103 2.18, O94 2.19, O97 2.31, Cl110 2.53", "O103": "H104 1.13, Si106 1.66, Hf55 2.18", "H104": "O103 1.13", "Si106": "H108 1.47, H107 1.48, H109 1.49, O103 1.66", "Cl110": "Hf55 2.53"}, "bader_charges_e": {"Hf55": 2.73, "O103": -1.52, "H104": 0.66, "Si106": 2.94, "Cl110": -0.73}, "gap_eV": {"r²SCAN+rVV10": 4.37, "HSE06-D3(BJ)": 5.36}, "dipole_e_Å": 0.14}]}], "other_sorts_that_were_searched": [{"sort": "exchange of its H with the face's O–H", "equation": "O–H* + SiH₃Cl → O–SiH₂Cl* + H₂", "outcome": "The potential ranked it behind those above, so DFT didn't follow it."}], "rates": {"about": "Rates are by transition-state theory, from each named method's energies on r²SCAN+rVV10's structures, with a value for each temperature. The spread is the range of the methods' logarithms. rev-vdW-DF2 and optB88-vdW are close kin, so their agreement shows little. Gases are ideal, with their translation, rigid rotation, symmetry number and spin. Calculated vibrations are r²SCAN+rVV10's harmonic ones, of the whole molecule and of the surface's light atoms that it engages. A small imaginary one counts as real, and any under 50 cm⁻¹ is raised to that. Estimated vibrations come from a rule of ours, which turns a gas's rigid motions into soft vibrations and is fitted to calculated ones, so their prefactors are only typical ones. On 919 calculated states, most of them outside that fit, it misses the free energy's thermal part by 12% on average (about 13-fold in a rate at 280 °C), and by far more with bulky ligands, so it's shifted to match a like calculated state where there is one. Every site is taken to cover 0.2 nm², to match the calculated one, to ignore its neighbours and to trap each molecule that strikes it while it's empty. Desorption follows from that by detailed balance. Where an earlier saddle lies between the gas and the bound molecule, desorption has to cross that too. “At once” marks a constant over kT/h, about 10¹³ s⁻¹, where this theory fails and no spread is given. A reaction's rate is how fast an unreacted site is converted for good, if that were its only reaction. A product can fall back until its by-product leaves, or until a further step uses it up, which is assumed to take a second. Only the time that a site spends unreacted is counted, so a rate can exceed that step's. The rate includes the wait for a molecule, so it can't exceed the collisions, and methods that all reach that limit may still differ on the barrier. Tunnelling, other conformers and a weakly bound molecule's free gliding are left out, so the spread isn't the whole error. These are single steps on an ideal face, and not rates of growth.", "celsius": [150, 250, 350, 450], "gas_pressure_Pa": 10, "log10_collisions_with_a_site_per_second": [4.5, 4.5, 4.4, 4.4], "the_whole_molecule": {"vibrations": "calculated", "entropy_of_adsorption_J_per_mol_K_at_250_C_and_1_bar": -171, "desorption": {"log10_prefactor_per_second_at_250_C": 14.3, "arrhenius_activation_energy_eV_at_250_C": {"r²SCAN+rVV10": 0.39, "rev-vdW-DF2": 0.28, "optB88-vdW": 0.27, "ωB97M-V": 0.32}, "log10_rate_constant_per_second": {"r²SCAN+rVV10": [9.6, 10.5, 11.1, 11.6], "rev-vdW-DF2": [10.8, 11.4, 11.9, 12.2], "optB88-vdW": [11.1, 11.8, 12.2, 12.5], "HSE06-D3(BJ)": [8.5, 10.0, 10.8, 11.3], "ωB97M-V": [10.6, 11.4, 11.9, 12.2], "spread": [2.6, 1.8, 1.4, 1.2]}}, "log10_share_of_sites_taken_if_it_did_not_react": {"r²SCAN+rVV10": [-5.7, -7.1, -8.0, -8.7], "rev-vdW-DF2": [-7.6, -8.7, -9.3, -9.8], "optB88-vdW": [-6.9, -8.1, -8.9, -9.4], "HSE06-D3(BJ)": [-4.0, -5.7, -6.9, -7.7], "ωB97M-V": [-6.4, -7.6, -8.5, -9.1], "spread": [3.6, 3.0, 2.4, 2.1]}}, "reactions": [{"equation": "O–H* + SiH₃Cl → O–SiH₃* + HCl", "note": "An approximate top stands in for its transition state, so its rate is rough.", "vibrations": "calculated", "over_its_transition_state_from_the_bound_molecule": {"log10_prefactor_per_second_at_250_C": 13.8, "arrhenius_activation_energy_eV_at_250_C": {"r²SCAN+rVV10": 0.35, "rev-vdW-DF2": 0.3, "optB88-vdW": 0.27, "HSE06-D3(BJ)": 0.39, "ωB97M-V": 0.29}, "log10_rate_constant_per_second": {"r²SCAN+rVV10": [9.6, 10.4, 10.9, 11.4], "rev-vdW-DF2": [10.2, 10.9, 11.4, 11.7], "optB88-vdW": [10.6, 11.2, 11.6, 11.9], "HSE06-D3(BJ)": [9.1, 10.0, 10.6, 11.1], "ωB97M-V": [10.4, 11.0, 11.5, 11.8], "spread": [1.5, 1.2, 1.0, 0.8]}}, "log10_reverse_rate_constant_per_second": {"r²SCAN+rVV10": [9.4, 10.0, 10.5, 10.8], "rev-vdW-DF2": [9.4, 10.0, 10.4, 10.7], "optB88-vdW": [9.4, 10.0, 10.5, 10.8], "HSE06-D3(BJ)": [10.4, 10.9, 11.1, 11.3], "ωB97M-V": [10.6, 11.0, 11.2, 11.4], "spread": [1.2, 1.0, 0.8, 0.7]}, "desorption_of_its_by_product": {"log10_prefactor_per_second_at_250_C": 15.2, "arrhenius_activation_energy_eV_at_250_C": {"r²SCAN+rVV10": 0.34, "rev-vdW-DF2": 0.27, "optB88-vdW": 0.3, "HSE06-D3(BJ)": 0.31}, "log10_rate_constant_per_second": {"r²SCAN+rVV10": [11.2, 12.0, 12.5, 12.8], "rev-vdW-DF2": [12.0, 12.6, 13.0, "at once"], "optB88-vdW": [11.6, 12.3, 12.8, 13.1], "HSE06-D3(BJ)": [11.5, 12.2, 12.7, 13.0], "ωB97M-V": [12.7, "at once", "at once", "at once"], "spread": [1.5, null, null, null]}}, "log10_chance_that_a_colliding_molecule_reacts_before_it_leaves": {"r²SCAN+rVV10": [-0.7, -1.1, -1.5, -1.7], "rev-vdW-DF2": [-1.9, -2.2, -2.4, -2.5], "optB88-vdW": [-0.9, -1.3, -1.6, -1.8], "HSE06-D3(BJ)": [-0.1, -0.8, -1.0], "ωB97M-V": [-1.1, -1.4, -1.7]}, "log10_rate_per_site_per_second_if_it_were_the_only_reaction": {"r²SCAN+rVV10": [3.8, 3.3, 2.9, 2.7], "rev-vdW-DF2": [2.6, 2.2, 2.0, 1.9], "optB88-vdW": [3.6, 3.1, 2.8, 2.5], "HSE06-D3(BJ)": [4.4, 4.0, 3.7, 3.3], "ωB97M-V": [3.9, 3.3, 3.0, 2.7], "spread": [1.8, 1.8, 1.7, 1.4]}}, {"equation": "SiH₃Cl → SiH₃* + Cl*", "note": "By r²SCAN+rVV10 at 250 °C its product mostly falls back, so its rate rests on the assumed further step, and would be higher if that is quicker.", "vibrations": "calculated", "over_its_transition_state_from_the_bound_molecule": {"log10_prefactor_per_second_at_250_C": 12.4, "arrhenius_activation_energy_eV_at_250_C": {"r²SCAN+rVV10": 0.01, "HSE06-D3(BJ)": 0.04, "ωB97M-V": 0.05}, "log10_rate_constant_per_second": {"r²SCAN+rVV10": [12.3, 12.3, 12.3, 12.3], "rev-vdW-DF2": [12.7, 12.6, 12.6, 12.6], "optB88-vdW": [12.8, 12.7, 12.7, 12.6], "HSE06-D3(BJ)": [11.9, 12.0, 12.1, 12.1], "ωB97M-V": [11.8, 12.0, 12.0, 12.1], "spread": [1.0, 0.7, 0.7, 0.5]}}, "log10_reverse_rate_constant_per_second": {"r²SCAN+rVV10": [2.1, 4.0, 5.3, 6.3], "rev-vdW-DF2": [3.8, 5.4, 6.5, 7.3], "optB88-vdW": [3.1, 4.8, 6.0, 6.8], "HSE06-D3(BJ)": [2.2, 4.1, 5.4, 6.3], "ωB97M-V": [0.9, 3.1, 4.5, 5.6], "spread": [2.9, 2.0, 1.7]}, "log10_rate_of_first_reaching_its_product_per_site_per_second": {"r²SCAN+rVV10": [4.0, 3.5, 3.1, 2.8], "rev-vdW-DF2": [3.2, 2.7, 2.5, 2.2], "optB88-vdW": [4.2, 3.7, 3.2, 2.9], "HSE06-D3(BJ)": [4.5, 4.2, 3.9, 3.6], "ωB97M-V": [4.2, 3.7, 3.2, 2.8], "spread": [1.3, 1.5, 1.4, 1.4]}, "log10_rate_per_site_per_second_if_it_were_the_only_reaction": {"r²SCAN+rVV10": [3.8, 1.2, -1.0, -2.6], "rev-vdW-DF2": [1.2, -1.4, -3.2, -4.5], "optB88-vdW": [2.7, -0.2, -2.2, -3.6], "HSE06-D3(BJ)": [4.4, 2.2, -0.2, -1.9], "ωB97M-V": [4.0, 1.3, -1.0, -2.5], "spread": [3.2, 3.6, 3.0, 2.6]}}, {"equation": "SiH₃Cl → SiH₃* + Cl*", "note": "By r²SCAN+rVV10 at 350 °C its product mostly falls back, so its rate rests on the assumed further step, and would be higher if that is quicker.", "vibrations": "calculated and estimated", "over_its_transition_state_from_the_bound_molecule": {"log10_prefactor_per_second_at_250_C": 12.4, "log10_rate_constant_per_second": {"r²SCAN+rVV10": [6.3, 7.5, 8.2, 8.8], "rev-vdW-DF2": [7.0, 8.1, 8.8, 9.3], "optB88-vdW": [6.8, 7.9, 8.6, 9.1], "HSE06-D3(BJ)": [5.4, 6.7, 7.7, 8.3], "ωB97M-V": [6.3, 7.5, 8.3, 8.8], "spread": [1.6, 1.4, 1.1, 1.0]}}, "log10_rate_per_site_per_second_if_it_were_the_only_reaction": {"rev-vdW-DF2": [-0.7, -2.0, -3.5], "optB88-vdW": [-0.1, -0.2, -1.3, -2.9], "HSE06-D3(BJ)": [1.4, 0.9, -0.8, -2.5], "ωB97M-V": [-0.1, -0.2, -0.9, -2.5]}}]}, "run_times": ["placing of the adsorbate's starts, by geometry alone: 3 s on 4 vCPUs (AMD EPYC).", "relaxations with a learned potential, and not DFT, 2 runs (110 atoms): 1 to 33 s each on one shared H100.", "anneals by molecular dynamics, and relaxations with a learned potential, and not DFT, 5 runs (108 to 110 atoms): 14 to 68 s each on one shared H100.", "search for poses with the learned potential PET-MAD-S 1.6.0 and D3 (110 atoms): 1,366 s on 16 vCPUs (Intel Xeon).", "r²SCAN+rVV10 relaxation, with the learned potential PET-MAD choosing the steps, 21 runs (105 to 110 atoms): 42 to 351 s each on 16 vCPUs (AMD EPYC, Intel Xeon).", "r²SCAN+rVV10 single point, with a search for lower electronic states, 29 runs (105 to 110 atoms): 71 to 544 s each on 16 vCPUs (AMD EPYC, Intel Xeon).", "r²SCAN+rVV10 relaxation of a molecule in the DFT code, with the learned potential PET-MAD choosing the steps, 3 runs (2 to 5 atoms): 29 to 52 s each on 8 vCPUs (Intel Xeon).", "r²SCAN+rVV10 single point of a molecule in the DFT code, with a search for lower electronic states, 3 runs (2 to 5 atoms): 33 to 48 s each on 8 vCPUs (Intel Xeon).", "search for the step's paths with the learned potential PET-MAD and D3(BJ), 3 runs (110 atoms): 3,734 to 5,236 s each on 16 vCPUs (Intel Xeon).", "first guesses at the step's saddles with the learned potential PET-MAD and D3(BJ), 3 runs (110 atoms): 392 to 531 s each on 16 vCPUs (AMD EPYC, Intel Xeon).", "searches for saddles and their ends with a learned potential, and not DFT, 9 runs (110 atoms): 36 to 458 s each on one shared H100.", "turning groups about their bonds, with no energies, 3 runs: 3 s each on 4 vCPUs (AMD EPYC).", "checks of the proposed structures with the learned potential PET-MAD and D3(BJ), 3 runs (110 atoms): 223 to 1,479 s each on 8 vCPUs (AMD EPYC).", "r²SCAN+rVV10 search for saddles and their ends in the DFT code, with the learned potential PET-MAD choosing the steps, 3 runs (110 atoms): 462 to 755 s each on 32 vCPUs (AMD EPYC).", "r²SCAN+rVV10 search for saddles and their ends in the DFT code, with the learned potential PET-MAD choosing the steps, 4 runs (110 atoms): 1,339 to 2,527 s each on 16 vCPUs (AMD EPYC, Intel Xeon).", "rev-vdW-DF2 single point, with a search for lower electronic states, 8 runs (105 to 110 atoms): 46 to 194 s each on 16 vCPUs (AMD EPYC, Intel Xeon).", "optB88-vdW single point, with a search for lower electronic states, 8 runs (105 to 110 atoms): 48 to 165 s each on 16 vCPUs (AMD EPYC, Intel Xeon).", "HSE06-D3(BJ) single point, with a search for lower electronic states, 7 runs (108 to 110 atoms): 414 to 1,376 s each on 16 vCPUs (AMD EPYC, Intel Xeon).", "ωB97M-V single point, with a search for lower electronic states, 7 runs (108 to 110 atoms): 2,064 to 4,428 s each on 16 vCPUs (Intel Xeon).", "rev-vdW-DF2 single point of a molecule in the DFT code, with a search for lower electronic states, 3 runs (2 to 5 atoms): 25 to 38 s each on 8 vCPUs (Intel Xeon).", "optB88-vdW single point of a molecule in the DFT code, with a search for lower electronic states, 3 runs (2 to 5 atoms): 14 to 39 s each on 8 vCPUs (AMD EPYC, Intel Xeon).", "HSE06-D3(BJ) single point of a molecule in the DFT code, with a search for lower electronic states, 3 runs (2 to 5 atoms): 18 to 35 s each on 8 vCPUs (AMD EPYC, Intel Xeon).", "ωB97M-V single point of a molecule in the DFT code, with a search for lower electronic states, 3 runs (2 to 5 atoms): 69 to 102 s each on 8 vCPUs (Intel Xeon).", "HSE06-D3(BJ) single point, with a search for lower electronic states (105 atoms): 17 s on one H200.", "ωB97M-V single point, with a search for lower electronic states (105 atoms): 45 s on one H100.", "rev-vdW-DF2 single points on 6 structures in the DFT code, with a search for lower electronic states (110 atoms): 944 s on 16 vCPUs (Intel Xeon).", "optB88-vdW single points on 6 structures in the DFT code, with a search for lower electronic states (110 atoms): 497 s on 16 vCPUs (AMD EPYC).", "HSE06-D3(BJ) single points on 6 structures in the DFT code, with a search for lower electronic states (110 atoms): 4,309 s on 16 vCPUs (Intel Xeon).", "ωB97M-V single points on 6 structures in the DFT code, with a search for lower electronic states (110 atoms): 24,406 s on 16 vCPUs (Intel Xeon).", "rev-vdW-DF2 single points on 3 structures in the DFT code, with a search for lower electronic states, 2 runs (110 atoms): 154 to 158 s each on 16 vCPUs (AMD EPYC).", "optB88-vdW single points on 3 structures in the DFT code, with a search for lower electronic states, 2 runs (110 atoms): 359 to 524 s each on 16 vCPUs (Intel Xeon).", "HSE06-D3(BJ) single points on 3 structures in the DFT code, with a search for lower electronic states, 2 runs (110 atoms): 2,734 to 5,517 s each on 16 vCPUs (Intel Xeon).", "ωB97M-V single points on 3 structures in the DFT code, with a search for lower electronic states, 2 runs (110 atoms): 4,731 to 5,355 s each on 16 vCPUs (AMD EPYC).", "search for the lowest product with the learned potential PET-MAD and D3(BJ) (110 atoms): 643 s on 16 vCPUs (AMD EPYC).", "r²SCAN+rVV10 search near a path's top in the DFT code, with the learned potential PET-MAD choosing the steps (110 atoms): 945 s on 16 vCPUs (Intel Xeon).", "r²SCAN+rVV10 force constants by finite differences in the DFT code, 13 runs (105 to 110 atoms): 215 to 1,815 s each on 16 vCPUs (AMD EPYC, Intel Xeon).", "r²SCAN+rVV10 force constants by finite differences in the DFT code, 2 runs (2 to 5 atoms): 32 to 80 s each on 8 vCPUs (AMD EPYC)."]}